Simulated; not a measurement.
{"formula": "Ni6Cu3Zn", "space_group": "Cm", "property": "electric field gradients and quadrupole couplings", "method": {"name": "r²SCAN", "program": "our DFT code", "known_error": "In our tests on 74 crystals, none a known magnet or with a U, 83 quadrupole couplings lay typically 10% from the measured ones, but small ones can be far off, and in four salts with nearly degenerate d orbitals Fe's Mössbauer splittings were mostly 1.6 to 3 times too large."}, "notes": ["The gradients are for atoms at rest. Vzz is the tensor's principal value of largest size. A coupling is the size of eQVzz/h, for the isotope's tabulated quadrupole moment Q (Stone, IAEA, INDC(NDS)-0833, 2021). A site's number counts its element's sites in the structure's order.", "The gradients are those of the magnetic state, whose order, uneven filling of the orbitals or slight distortion can give a site a gradient or an asymmetry that the structure's symmetry forbids. Where it makes a site's atoms differ, the largest is given. An NQR line leaves out the hyperfine field of that order, which would split it.", "The remaining notes are on the crystal's structure and ground state.", "r²SCAN can give a metal moments that are too large, or that the real one lacks, and can choose the wrong order."], "caution": "Some of these results are doubtful; see the notes after them.", "values": {"sites": {"Ni1": {"Vzz_1e21_V_per_m2": -1.14, "asymmetry": 0.96, "isotope": "61Ni", "quadrupole_coupling_size_MHz": 4.47, "highest_NQR_line_MHz": 2.55}, "Ni2": {"Vzz_1e21_V_per_m2": -1.75, "asymmetry": 0.62, "isotope": "61Ni", "quadrupole_coupling_size_MHz": 6.87, "highest_NQR_line_MHz": 3.65}, "Ni3": {"Vzz_1e21_V_per_m2": -1.81, "asymmetry": 0.32, "isotope": "61Ni", "quadrupole_coupling_size_MHz": 7.09, "highest_NQR_line_MHz": 3.6}, "Ni4": {"Vzz_1e21_V_per_m2": -1.82, "asymmetry": 0.29, "isotope": "61Ni", "quadrupole_coupling_size_MHz": 7.14, "highest_NQR_line_MHz": 3.62}, "Ni5": {"Vzz_1e21_V_per_m2": -1.95, "asymmetry": 0.5, "isotope": "61Ni", "quadrupole_coupling_size_MHz": 7.65, "highest_NQR_line_MHz": 3.98}, "Ni6": {"Vzz_1e21_V_per_m2": -2.48, "asymmetry": 0.76, "isotope": "61Ni", "quadrupole_coupling_size_MHz": 9.7, "highest_NQR_line_MHz": 5.3}, "Cu1": {"Vzz_1e21_V_per_m2": 1.14, "asymmetry": 0.91, "Vzz_axis": "towards a neighbouring Zn", "isotope": "63Cu", "quadrupole_coupling_size_MHz": 6.05, "highest_NQR_line_MHz": 3.42}, "Cu2": {"Vzz_1e21_V_per_m2": -1.01, "asymmetry": 0.39, "Vzz_axis": "along c", "isotope": "63Cu", "quadrupole_coupling_size_MHz": 5.37, "highest_NQR_line_MHz": 2.75}, "Cu3": {"Vzz_1e21_V_per_m2": -1.19, "asymmetry": 0.2, "Vzz_axis": "at 70° to its shortest bond (to Cu)", "isotope": "63Cu", "quadrupole_coupling_size_MHz": 6.31, "highest_NQR_line_MHz": 3.18}, "Zn": {"Vzz_1e21_V_per_m2": 2.43, "asymmetry": 0.41, "isotope": "67Zn", "quadrupole_coupling_size_MHz": 7.17, "highest_NQR_line_MHz": 2.09}}}, "structure": {"cell": {"a": 15.072, "b": 2.479, "c": 6.301, "beta": 109.08}, "sites": [["Ni", "2a", 0, 0, 0], ["Ni", "2a", 0.0622, 0, 0.4072], ["Ni", "2a", 0.125, 0, 0.8233], ["Ni", "2a", 0.4166, 0, 0.2164], ["Ni", "2a", 0.7037, 0, 0.6021], ["Ni", "2a", 0.8253, 0, 0.4258], ["Cu", "2a", 0.3511, 0, 0.7937], ["Cu", "2a", 0.6502, 0, 0.1926], ["Cu", "2a", 0.7708, 0, 0.0203], ["Zn", "2a", 0.4773, 0, 0.6305]], "relaxed_in": "r²SCAN", "starting_structure": "a calculated one from the Alexandria database"}, "ground_state": {"method": "r²SCAN", "program": "our DFT code", "energy_above_hull_meV_per_atom": 97, "magnetic_order": "ferromagnetic"}, "notes_on_the_results": {"notes": ["By Löwdin's projections, Cu1's d orbitals hold 9.77 electrons, and dxy + dx²−y² − (dxz + dyz)/2 − dz² is 0.00, with z along the axis of Vzz; Cu2's d orbitals hold 9.77 electrons, and dxy + dx²−y² − (dxz + dyz)/2 − dz² is +0.02, with z along the axis of Vzz; Cu3's d orbitals hold 9.77 electrons, and dxy + dx²−y² − (dxz + dyz)/2 − dz² is +0.02, with z along the axis of Vzz. These counts move charge from anions to cations, so they compare only between sites with like neighbours, and to about 0.03 electron. A positive imbalance makes Vzz more positive, but uneven p orbitals, which aren't counted, often outweigh it.", "The gradient at Ni1, Ni2, Ni3, Ni4, Ni5 and Ni6 is less sure than the known error says. In our repeats of gradients over 0.3 × 10²¹ V/m² that passed our other checks, our DFT code's and VASP's sizes differed by over a quarter at 17 of 48 sites of Ni and 12 of 44 of Ir, against 4% of all others.", "At Ni1, Ni2, Ni3, Ni4, Ni5, Ni6 and Zn, a coarser mesh of k-points may change the gradient by up to a quarter, or by 0.04 × 10²¹ V/m² where it is small.", "Where the asymmetry is near 1, Vzz's sign and axis say little."]}, "run_times": {"this_property": ["Our DFT code, r²SCAN single point with electric field gradients, 2 runs (10 atoms, spin-polarised): 7.8 min (4,160 k-points) and 8.0 min (1,800 k-points) on 16 vCPUs.", "Our DFT code, r²SCAN single point (10 atoms, 882 k-points, spin-polarised): 2.6 min on 16 vCPUs (AMD EPYC).", "Together these used 4.9 vCPU-hours."]}}